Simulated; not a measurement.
{"formula": "TlInSe2", "space_group": "I4/mcm", "property": "an insulator's quasiparticle gap, as photoemission measures it", "method": {"name": "a repeat of G₀W₀, starting from the crystal as relaxed in r²SCAN+rVV10", "program": "VASP 6.6.1", "settings": {"start": "r²SCAN"}, "as_run": ["G₀W₀ was repeated only on a coarser k-mesh and with the smaller bases, with no estimate of the repeat's own error. The corrections for finer meshes and for the largest basis are our DFT code's in both results, and are unchecked."], "by_quantity": ["band gap, least direct gap: G₀W₀ from r²SCAN"], "the_first_calculation_in_general": "One step of many-body perturbation theory corrects a starting functional's band edges for screened exchange and correlation. Excitons, phonons and spin–orbit coupling, which usually lower absorption edges, are left out. Started from r²SCAN it averaged 0.1 eV above 24 simple solids' measured gaps, and started from HSE06 0.3, scattering by 0.2. From r²SCAN, shallow filled d levels left gaps too narrow, by 1.4 eV in CuCl and 0.5 in ZnO, probably partly because our basis is incomplete. Our DFT code calculates the quasiparticle levels. Our own scripts extrapolate them in plane waves and k-points, interpolate the corrections onto the crystal's denser bands, and for heavy atoms may estimate spin–orbit coupling from its effect in r²SCAN."}, "notes": ["VASP repeated G₀W₀ from r²SCAN on the ground state's structure, with its own PAW files, on 4 k-points. VASP also repeated the runs that extrapolate the basis, up to a cutoff of 165 eV in the screening, on a coarse mesh. The corrections for finer meshes and higher cutoffs are our DFT code's."], "caution": "Some of these results are doubtful; see the notes after them.", "structure": {"cell": {"a": 8.06, "c": 6.859}, "sites": [["Tl", "4a", 0, 0, 0.25], ["In", "4b", 0, 0.5, 0.25], ["Se", "8h", 0.1736, 0.6736, 0]], "relaxed_in": "r²SCAN+rVV10", "starting_structure": "a measured one from the Crystallography Open Database"}, "values": {"band_gap_by_G₀W₀_from_r²SCAN_in_eV": 1.58, "least_direct_gap_by_G₀W₀_from_r²SCAN_in_eV": 1.58, "excess_of_the_least_direct_gap_over_the_band_gap_by_G₀W₀_from_r²SCAN_in_eV": 0}, "notes_on_the_results": {"notes": ["Band gap by G₀W₀: 1.58 eV with VASP's runs in place of those of our DFT code, against 1.55 from our DFT code alone.", "G₀W₀ was repeated only on a coarser k-mesh and with the smaller bases, with no estimate of the repeat's own error. The corrections for finer meshes and for the largest basis are our DFT code's in both results, and are unchecked."]}, "run_times": {"this_calculation": ["VASP, G₀W₀@r²SCAN quasiparticle energies with their ground state, 3 runs (8 atoms, 4 k-points): from 3.4 min (592 bands, 100 eV screening cutoff) to 5.2 min (1,168 bands, 165 eV screening cutoff) on 16 vCPUs (AMD EPYC), summing to 13 min."]}}